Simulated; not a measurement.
{"property": "how strain changes a hop's barrier", "host": "wurtzite GaN", "formula": "GaN", "defect": "an interstitial B", "symbol": "B_i", "method": "Plane-wave PAW DFT, in a supercell of 156 sites with one k-point away from Γ, Gaussian smearing of 0.01 eV and no symmetry, at 0 K and without vibrations, dispersion or spin–orbit coupling. The starts are the lowest form and the highest saddle of the lowest path for long-range travel that a search with elastic bands had found in r²SCAN, without strain and with an older build. r²SCAN relaxed the atoms to 0.005 eV/Å without strain, and to 0.01 at each strain of the series. The saddle, to twice those forces, came from a minimum-mode search that tested its curvature and order once but not its ends, and was mostly followed by relaxations across that mode and our own Newton steps along it. HSE06 and PBEsol each moved the atoms again, without strain. Each method has its own lattice and elastic constants, and its cutoff's middle is 570 eV in r²SCAN, 510 eV in HSE06 and 510 eV in PBEsol. Each relaxed cell was searched for lower electronic states. A strained one starts from the unstrained structure and magnetic order, so another form may come lower under strain. Dipoles come from the stress less the perfect supercell's, averaged over the defect's own symmetry. Charged formation energies have Kumagai and Oba's correction, with r²SCAN's static permittivity and its slope in the strain. Their dipoles take the band edge's own slope, in place of the program's estimated offset. A barrier is a plain difference of energies.", "known_error": "This kind missed its check against measurements. The main methods missed five measured migration volumes, all small, by 93% of their mean size on average. Only one was in a host with a gap, germanium, where r²SCAN has the right sign but over twice the size. No saddle's anisotropy was checked. A migration volume can depend on the supercell's size, mostly in oxides and Ge. In r²SCAN a larger supercell changed 13 of 77 migration volumes by over 10% and 0.5 Å³, with a median of 19% among those. Ten of them were among the 32 in oxides, and two among the five in Ge.", "definitions": "Strain and stress are positive in tension. The conventional cell's a lies along x and its b in the plane of x and y, and tensors are listed as xx, yy, zz, yz, xz and xy. The elastic dipole is minus the formation energy's slope in the strain, with the atoms' chemical potentials fixed. The relaxation volume is that energy's slope in the pressure, where 1 Å³ is 6.24 meV/GPa. It's the crystal's change of volume at a fixed number of sites. An atom's listed neighbours are only its nearest, and may leave out bonds that are over about a tenth longer. A charged defect's values depend on where its electrons go, and have the Fermi level tied to the valence band's top unless they name the conduction band. Where a strain splits either edge, dipoles and slopes take its mean. The barrier is the saddle's energy over the lowest form's, which needn't lie beside it, and leaves out the defect's formation. The migration dipole is the saddle's less the mean over the lowest form's orientations, and a positive migration volume means that pressure raises the barrier. Under biaxial strain the crystal is a film on the named plane with a free face, and under uniaxial stress a bar along the named direction with free sides, both by linear elasticity. Slopes are for the printed orientation under each equivalent plane or direction. The series takes at each sign the one that lowers the energy most, as if the defect could turn, and does so for the form and the saddle separately, so it gives the easiest copy of this hop, which needn't be enough for long-range travel. The barrier's slopes hold only while a strain splits the lowest form's orientations by less than kT.", "notes": ["Another saddle on the path lay within 0.15 eV of this one, and could become the highest under strain.", "This charge needn't be the stable one at a given Fermi level.", "Without strain, one such path runs only within one plane, or any equivalent one, and the search found none as low that spreads further."], "host_crystal": {"space_group": "P6_3mc", "a_b_c_Å": {"r²SCAN": [3.184, 3.184, 5.184], "HSE06": [3.185, 3.185, 5.178], "PBEsol": [3.183, 3.183, 5.185]}, "volume_per_atom_Å3": {"r²SCAN": 11.38, "HSE06": 11.37, "PBEsol": 11.37}, "bulk_modulus_GPa": {"r²SCAN": 196, "HSE06": 199, "PBEsol": 189}, "elastic_constants_in_r²SCAN_GPa": {"C11": 362, "C12": 133, "C13": 94, "C33": 400, "C44": 98, "C66": 115}, "band_gap_eV": {"r²SCAN": 2.37, "HSE06": 3.22, "PBEsol": 1.89}, "gap_under_pressure_meV_per_GPa": {"r²SCAN": 35.7, "HSE06": 38.6, "PBEsol": 34.9}}, "lowest_form": {"charge": 3, "net_spin_μB": 0, "structure_in_r²SCAN": {"point_group_within_0.1_Å": "3m", "in_words": "One B lies between the sites, with 3 N at 1.49 Å. The host's other largest moves are N by 0.35 Å, N by 0.35 Å and N by 0.35 Å.", "nearest_atoms_Å": ["B 0.00 0.00 0.00", "N 1.29 -0.74 0.08", "N -1.29 -0.74 0.08", "N 0.00 1.49 0.08"]}, "Bader_charges_and_volumes_in_r²SCAN": "B +2.21 e and 1.9 Å³; the perfect host's Ga +1.67 e and 9.2 Å³; the perfect host's N -1.67 e and 13.6 Å³", "elastic_dipole_eV": {"r²SCAN": [17.5, 17.5, 14.1, 0.0, 0.0, 0.0], "HSE06": [16.9, 16.9, 14.0, 0.0, 0.0, 0.0], "PBEsol": [16.8, 16.8, 13.4, 0.0, 0.0, 0.0]}, "relaxation_volume_Å3": {"r²SCAN": 13.4, "HSE06": 12.8, "PBEsol": 13.3}, "relaxation_volume_with_the_Fermi_level_at_the_conduction_band_Å3": {"r²SCAN": 30.5, "HSE06": 31.4, "PBEsol": 30.1}}, "saddle": {"charge": 3, "net_spin_μB": 0, "structure_in_r²SCAN": {"point_group_within_0.1_Å": "1", "in_words": "One B lies between the sites, with 2 N at 1.38 to 1.39 Å and 1 Ga at 2.09 Å. One Ga has 2 N at 1.81 to 1.83 Å, 1 B at 2.09 Å and 1 N at 2.10 Å, and lies 0.56 Å from a site of Ga, which in the perfect crystal has 4 neighbours at a mean 1.95 Å. The host's other largest moves are N by 0.41 Å and Ga by 0.31 Å.", "nearest_atoms_Å": ["Ga -0.67 0.24 0.77", "B 0.67 -0.24 -0.77", "N 1.32 0.89 -0.34", "N 0.02 -1.40 -0.35", "N -0.28 0.16 2.53", "N -1.95 1.12 -0.21", "Ga 1.46 1.16 -2.45"]}, "Bader_charges_and_volumes_in_r²SCAN": "B +2.08 e and 2.5 Å³; Ga +1.58 e and 9.8 Å³", "elastic_dipole_eV": {"r²SCAN": [23.4, 17.2, 13.2, 0.0, -3.5, -2.5], "HSE06": [22.7, 16.5, 13.0, 0.0, -3.6, -2.3], "PBEsol": [22.5, 16.7, 12.8, 0.0, -2.9, -2.5]}, "relaxation_volume_Å3": {"r²SCAN": 14.6, "HSE06": 14.0, "PBEsol": 14.7}, "relaxation_volume_with_the_Fermi_level_at_the_conduction_band_Å3": {"r²SCAN": 31.8, "HSE06": 32.6, "PBEsol": 31.5}}, "hop": {"largest_moves_between_its_ends": "B by (1.0, -0.6, 0.7) Å", "barrier_eV": {"r²SCAN": 1.23, "HSE06": 1.34, "PBEsol": 1.22}, "migration_dipole_eV": {"r²SCAN": [5.9, -0.3, -1.0, 0.0, -3.5, -2.5], "HSE06": [5.8, -0.4, -1.1, 0.0, -3.6, -2.3], "PBEsol": [5.7, -0.1, -0.7, 0.0, -2.9, -2.5]}, "migration_volume_Å3": {"r²SCAN": 1.2, "HSE06": 1.1, "PBEsol": 1.4}, "slopes_of_the_barrier": {"meV_per_%_of_biaxial_strain": {"(0 0 1)": {"r²SCAN": -60, "HSE06": -58, "PBEsol": -59}}, "meV_per_%_of_strain_under_uniaxial_stress": {"[1 0 0]": {"r²SCAN": -61, "HSE06": -61, "PBEsol": -58}, "[1 1 0]": {"r²SCAN": 29, "HSE06": 27, "PBEsol": 28}, "[0 1 0]": {"r²SCAN": -28, "HSE06": -26, "PBEsol": -29}}}, "classical_rates_with_an_assumed_prefactor_of_1e13_per_s": {"at_400_°C": {"log10_of_hops_per_s": {"r²SCAN": 3.8, "HSE06": 3.0, "PBEsol": 3.9}, "factor_at_1_GPa_of_pressure": {"r²SCAN": 0.88, "HSE06": 0.89, "PBEsol": 0.86}, "range_of_the_methods_in_decades": 0.9}, "at_1000_°C": {"log10_of_hops_per_s": {"r²SCAN": 8.1, "HSE06": 7.7, "PBEsol": 8.2}, "factor_at_1_GPa_of_pressure": {"r²SCAN": 0.93, "HSE06": 0.94, "PBEsol": 0.92}, "range_of_the_methods_in_decades": 0.5}}}, "agreement_of_the_methods": "Each of the defect's volumes and slopes has 3 methods. Of the 9 that aren't close to zero, they agree on every sign, and their range is a median 5% of the largest size.", "series_in_r²SCAN": {"hydrostatic_pressure": {"volume_change_%": [-1.5, 0.0, 1.5], "pressure_GPa": [3.05, 0.0, -2.84], "lowest_form": {"mean_distance_from_B_to_its_3_nearest_N_Å": [1.491, 1.491, 1.491]}, "saddle": {"mean_distance_from_B_to_its_2_nearest_N_Å": [1.383, 1.385, 1.388]}, "barrier_eV": [1.258, 1.235, 1.214]}, "biaxial_strain_on_(0 0 1)": {"strain_%": [-2.0, -1.0, 0.0, 1.0, 2.0], "stress_GPa": [-9.67, -4.67, 0.0, 4.32, 8.31], "volume_change_per_unit_strain": 1.53, "lowest_form": {"mean_distance_from_B_to_its_3_nearest_N_Å": [1.49, 1.491, 1.491, 1.49, 1.488]}, "saddle": {"mean_distance_from_B_to_its_2_nearest_N_Å": [1.383, 1.385, 1.385, 1.386, 1.387]}, "barrier_eV": [1.357, 1.293, 1.235, 1.177, 1.132]}, "uniaxial_stress_along_[1 0 0]_unless_another_is_named": {"strain_%": [-1.0, 0.0, 1.0], "stress_GPa": [-3.1, 0.0, 2.98], "volume_change_per_unit_strain": 0.52, "lowest_form": {"mean_distance_from_B_to_its_3_nearest_N_Å": [1.491, 1.491, 1.49]}, "saddle": {"direction": ["[1 1 0]", null, "[1 0 0]"], "mean_distance_from_B_to_its_2_nearest_N_Å": [1.386, 1.385, 1.385]}, "barrier_eV": [1.205, 1.235, 1.174]}}, "run_times": ["r²SCAN relaxation and search for lower states of the perfect supercell, in the DFT code (156 atoms): 181 s on 8 vCPUs (AMD EPYC).", "r²SCAN relaxation and search for lower states, in the DFT code (157 atoms): 169 s on 8 vCPUs (AMD EPYC).", "r²SCAN relaxations and searches for lower states under strain of the perfect supercell, in the DFT code, 4 runs (156 atoms): 207 to 513 s each on 8 vCPUs (AMD EPYC).", "r²SCAN relaxations and searches for lower states under strain, in the DFT code (157 atoms): 978 s on 8 vCPUs (AMD EPYC).", "r²SCAN saddle search and search for lower states, in the DFT code (157 atoms): 535 s on 8 vCPUs (AMD EPYC).", "r²SCAN saddle searches and searches for lower states under strain, in the DFT code (157 atoms): 1,183 s on 8 vCPUs (AMD EPYC).", "HSE06 relaxation and search for lower states of the perfect supercell, in the DFT code (156 atoms): 30 s on one H200.", "HSE06 relaxation and search for lower states, in the DFT code (157 atoms): 28 s on one H200.", "HSE06 saddle search and search for lower states, in the DFT code (157 atoms): 46 s on one H200.", "PBEsol relaxation and search for lower states of the perfect supercell, in the DFT code (156 atoms): 77 s on 8 vCPUs (AMD EPYC).", "PBEsol relaxation and search for lower states, in the DFT code (157 atoms): 87 s on 8 vCPUs (AMD EPYC).", "PBEsol saddle search and search for lower states, in the DFT code (157 atoms): 126 s on 8 vCPUs (AMD EPYC)."]}